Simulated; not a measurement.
{"formula": "MgZn3Ga2", "space_group": "Immm", "property": "surface energy and work function", "of": {"face": "(0 1 1)", "termination": "Zn, with Mg at 0.25 Å beneath it as cut"}, "method": {"name": "r²SCAN on a slab", "program": "dft", "known_error": "In our r²SCAN tests, work functions were 0.2 eV too low on average and up to 0.7 (37 faces of 16 crystals), and five elements' mean surface energies within 21% of measurement; compounds' are untested."}, "notes": ["The surface stress is rough: in our test on one face of a metal, it went from 0.8 to 1.9 N/m with the mesh and the thickness.", "The cut breaks 19.9 Mg–Zn (3.08 to 3.19 Å), 13.3 Mg–Ga (2.90 Å), 6.6 Zn–Ga (2.73 Å), 6.6 Zn–Zn (2.66 Å), 3.3 Ga–Ga (2.50 Å) and 3.3 Mg–Mg (3.30 Å) bonds per nm², for the two new faces together.", "The slab is bare and stoichiometric. A learned potential (PET-OMat) chose its cut and starting positions, from which r²SCAN relaxed it. A reconstruction may have been missed, and no other thickness was tried."], "structure": {"cell": {"a": 4.077, "b": 7.953, "c": 12.464}, "sites": [["Mg", "4i", 0, 0, 0.1323], ["Zn", "4g", 0, 0.3427, 0], ["Zn", "8l", 0, 0.2208, 0.3158], ["Ga", "4h", 0, 0.3431, 0.5], ["Ga", "4j", 0.5, 0, 0.3111]], "relaxed_in": "r²SCAN", "starting_structure": "a calculated one from the Alexandria database", "slab": {"atoms": 24, "thickness_A": 13.4, "surface_cell": {"a": 4.08, "b": 7.67, "gamma": 74.6}}}, "values": {"surface_energy_J_per_m2": 0.83, "work_function_eV": 4.11, "tensile_surface_stress_averaged_over_directions_N_per_m": 0.8, "outer_atoms_move_out_from_slab_middle_A": {"Zn": -0.86}}, "ground_state": {"method": "r²SCAN", "program": "dft", "energy_above_hull_meV_per_atom": 36, "magnetic_order": "none"}, "run_times": {"this_property": ["The learned potential PET-OMat, first guess at the structure, which DFT may not use (12 atoms): 11 s on 4 vCPUs (Intel Xeon).", "The learned potential PET-OMat, screening and relaxations of candidate slabs, 3 runs (at most 112 atoms): from 33 s (1 face) to 7.0 min (13 faces) on 16 vCPUs (AMD EPYC), summing to 8.4 min.", "r²SCAN relaxation in a fixed cell, 3 runs (cell with vacuum): from 55 s (24 atoms, 45 k-points, 6 steps) to 3.4 min (48 atoms, 20 k-points, 7 steps) on 16 vCPUs (Intel Xeon), summing to 6.0 min.", "r²SCAN single point, 5 runs: from 36 s (12 atoms, 1,120 k-points) to 78 s (72 atoms, 35 k-points, cell with vacuum) on 16 vCPUs, summing to 4.9 min.", "r²SCAN single point (12 atoms, 1,152 k-points): 92 s on 4 vCPUs (AMD EPYC 9R45).", "Together these used 5.3 vCPU-hours.", "These runs were for 3 cuts of its faces together."]}}